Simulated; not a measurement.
{"formula": "PrB6", "space_group": "Pm-3m", "property": "plasma frequency and Fermi velocity", "method": {"name": "r²SCAN", "program": "Our DFT code and BoltzTraP2 26.3.1", "known_error": "In our tests on 28 metals, its plasma frequencies missed the measured ones by 13% in the median and were mostly too high, most of all in the magnets Fe and FeSn, at 1.7 and 2.6 times the measured."}, "notes": ["BoltzTraP2 interpolated the bands from 110 irreducible k-points. The sums over the Fermi surface are at 300 K, without spin–orbit coupling. The plasma frequency is Drude's, unscreened. All electrons are taken to have one mean free path λ, which isn't calculated. Correlations that make electrons heavier are left out.", "The remaining notes are on the crystal's structure and ground state.", "Pr is calculated as trivalent, with its 4f electrons held in the core, so their moment and levels are left out. Its PAW file is pslibrary's, regenerated with an added f projector that was set by agreement with VASP."], "structure": {"cell": {"a": 4.141}, "sites": [["Pr", "1a", 0, 0, 0], ["B", "6f", 0.2001, 0.5, 0.5]], "relaxed_in": "r²SCAN", "starting_structure": "a measured one from the Crystallography Open Database"}, "values": {"plasma_frequency_eV": 5.76, "rms_fermi_velocity_1e5_m_per_s": 11.2, "resistivity_times_mean_free_path_1e-16_ohm_m2": 17.2}, "ground_state": {"method": "r²SCAN", "program": "our DFT code", "energy_above_hull_meV_per_atom": 0, "magnetic_order_without_4f_moments": "none"}, "run_times": {"this_property": ["Our DFT code, r²SCAN single point with band energies, 3 runs (7 atoms, 686 k-points): from 5 s (bands at 56 k-points) to 6 s (bands at 320 k-points) on 4 vCPUs (AMD EPYC), summing to 16 s.", "BoltzTraP2, band interpolation and Boltzmann transport, 2 runs (7 atoms, 2 bands): 5 s (110 irreducible k-points) and 6 s (56 irreducible k-points) on 4 vCPUs (AMD EPYC).", "Together these used 1.8 vCPU-minutes."]}}